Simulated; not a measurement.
{"formula": "Ni6GaAl2", "space_group": "P-3m1", "property": "relaxed structure and formation energy", "method": {"name": "r²SCAN", "program": "dft", "known_error": "On alloys and other crystals with few anions or none in our tests, it missed measured formation enthalpies by 0.05 eV per atom and volumes by 1.5% on average. Its competing phases and elements may have used any of our builds. Put on one zero, their energies agreed within 0.13 meV per atom in nine of ten, but about one magnetic run in fifty ended in another state."}, "notes": ["A learned potential took the relaxation's first steps, and DFT finished it. No distortion of lower symmetry was looked for, except any that an order of spins or orbitals brings, so the crystal may be unstable against one.", "The hull is built from a list of measured and predicted phases of these elements, in the same method. Most of those were relaxed by a learned potential and then loosely by DFT, which in a few left the potential's cell as it was.", "In our tests the cohesive energies of 22 transition metals missed by 0.4 eV per atom on average, and a compound carries its elements' errors in proportion.", "The states at the Fermi level are averaged over about 0.1 eV.", "A label such as Ni1 counts that element's sites, in the structure's order.", "The formation energy is relative to ferromagnetic fcc Ni, α-Ga and fcc Al.", "Our list of phases has no other structure of this formula, so none was compared."], "caution": "Some of these results are doubtful; see the notes after them.", "structure": {"cell": {"a": 3.992, "c": 7.363}, "sites": [["Ni", "2c", 0, 0, 0.3309], ["Ni", "2d", "1/3", "2/3", 0.1046], ["Ni", "2d", "1/3", "2/3", 0.4436], ["Ga", "1a", 0, 0, 0], ["Al", "2d", "1/3", "2/3", 0.7625]], "relaxed_in": "r²SCAN", "before_relaxation": {"source": "a calculated one from the Alexandria database", "space_group": "P-3m1", "cell": {"a": 4.044, "c": 7.434}, "sites": [["Ni", "2c", 0, 0, 0.3306], ["Ni", "2d", "1/3", "2/3", 0.1042], ["Ni", "2d", "1/3", "2/3", 0.4434], ["Ga", "1a", 0, 0, 0], ["Al", "2d", "1/3", "2/3", 0.762]]}}, "values": {"formation_energy_eV_per_atom": -0.38, "energy_above_hull_meV_per_atom": 80, "cohesive_energy_eV_per_atom": 4.6, "band_gap_eV": 0.0, "states_at_fermi_level_per_eV_per_atom": 0.63, "unenhanced_sommerfeld_coefficient_mJ_per_K2_per_mol_of_atoms": 1.48, "density_g_per_cm3": 7.78, "volume_Å3_per_atom": 11.29, "magnetic_order": "none", "dimensions_of_bonding": 3, "is_polar": false, "nearest_neighbours_Å": {"Ni–Al": 2.35, "Ni–Ga": 2.43}, "neighbours": {"Ni1": "3 Al at 2.41 Å, 1 Ga at 2.44 Å and 10 Ni (3 at 2.45, 1 at 2.49 and 6 at 2.84 Å)", "Ni2": "3 Ga at 2.43 Å, 7 Ni (1 at 2.50, 3 at 2.77 and 3 at 2.84 Å) and 4 Al (3 at 2.50 and 1 at 2.52 Å)", "Ni3": "4 Al (1 at 2.35 and 3 at 2.76 Å) and 10 Ni (6 at 2.45, 1 at 2.50 and 3 at 2.84 Å)", "Ga": "8 Ni (6 at 2.43 and 2 at 2.44 Å) [cube]", "Al": "11 Ni at 2.35 to 2.76 Å"}, "shortest_distances_of_other_pairs_Å": {"Ga–Al": 2.89, "Ga–Ga": 3.99, "Al–Al": 3.99}, "lowest_mixture_of_other_formulas": [{"formula": "Ni5GaAl2", "space_group": "Cmmm", "share_of_atoms": 0.556, "formation_energy_eV_per_atom": -0.502, "structure_is_from": "OQMD"}, {"formula": "Ni3Al", "space_group": "Pm-3m", "share_of_atoms": 0.333, "formation_energy_eV_per_atom": -0.424, "structure_is_from": "the Materials Project"}, {"formula": "Ni5Ga3", "space_group": "Cmmm", "share_of_atoms": 0.111, "formation_energy_eV_per_atom": -0.359, "structure_is_from": "the Materials Project"}], "energy_above_that_mixture_meV_per_atom": 80}, "notes_on_the_results": {"notes": ["In a separate calculation of its elastic constants at 0 K, a strain lowered the structure's energy, so it came out mechanically unstable. These values are for it undistorted.", "No lower state came from starting with parallel or opposed spins. The first, coarse run had moments, which died in the relaxation."]}, "run_times": {"relaxation_and_ground_state": ["The learned potential PET-OMat, first guess at the structure, which DFT may not use (9 atoms): 12 s on 4 vCPUs (AMD EPYC).", "r²SCAN single point, 10 runs (9 atoms): from 11 s (375 k-points, light settings) to 29 s (375 k-points, spin-polarised, light settings) on 4 vCPUs (Intel Xeon), summing to 3.2 min.", "r²SCAN single point, 4 runs (18 atoms, spin-polarised, light settings): from 10 s (225 k-points) to 22 s (250 k-points) on 16 vCPUs, summing to 63 s.", "r²SCAN relaxation, 2 runs (9 atoms, 405 k-points, spin-polarised, 6 steps): 15 to 21 s each on 16 vCPUs.", "r²SCAN single point with band energies (9 atoms, 576 k-points, bands at 292 k-points): 7 s on 16 vCPUs (AMD EPYC).", "Together these used 42 vCPU-minutes."]}}